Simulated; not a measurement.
{"formula": "ZrTi2Ni3PdAs4", "space_group": "Pm", "property": "orbital make-up of the electronic states", "method": {"name": "r²SCAN, with Löwdin's projections of the states", "program": "our DFT code", "known_error": "In our tests on 61 crystals, our DFT code and VASP agreed within 0.05 eV on a centre and 1 point on a share nine times in ten, but another choice of orbitals often changes a share by 10 to 60% of itself, and typically moves a centre by 0.1 eV, or by 0.3 for an early metal's d and 0.7 for a metal's p."}, "notes": ["Our DFT code projects the states on free atoms' orbitals, made orthogonal by Löwdin's method, and our own script averages over energy, so counts and shares are approximate.", "A shell's centre is the mean energy of the middle 80% of its filled states, over all its element's atoms, and its marks are the means around their 10% and 90% points. Its count includes its share of the bonds, so a formally empty shell has one too.", "Energies are from the Fermi level, and states are counted down to −12 eV, or −17 for Zr 4d, Ti 3d, As 4s and As 4p. A shell may have gaps between its marks, so its centre is a mean and needn't be a level. Weight in a distant band can pull a mark far out, and the centre too.", "Densities of states are of both spins, and are converged to about 5%, except beside narrow peaks and in dips. Those at the Fermi level are averaged over about 0.1 eV, so beside a steep edge they take in its tail.", "The rest of the states lies in shells that aren't named, such as most elements' outer s, or in no orbital, as between the atoms. Most metals' empty p shells aren't projected on, so their neighbours' counts and shares take in part of that weight."], "values": {"filled_shells": {"Zr 4d": {"electrons_per_atom": 3.1, "centre_eV": -3.1, "lower_mark_eV": -7.8, "upper_mark_eV": -0.8}, "Ti 3d": {"electrons_per_atom": 3.0, "centre_eV": -2.33, "lower_mark_eV": -6.4, "upper_mark_eV": -0.6}, "Ni 3d": {"electrons_per_atom": 8.9, "centre_eV": -2.26, "lower_mark_eV": -4.1, "upper_mark_eV": -1.0}, "Pd 4d": {"electrons_per_atom": 9.2, "centre_eV": -3.89, "lower_mark_eV": -5.7, "upper_mark_eV": -1.8}, "As 4s": {"electrons_per_atom": 1.6, "centre_eV": -12.24, "lower_mark_eV": -13.1, "upper_mark_eV": -8.3}, "As 4p": {"electrons_per_atom": 3.8, "centre_eV": -4.41, "lower_mark_eV": -6.5, "upper_mark_eV": -1.4}}, "states_at_the_fermi_level_per_eV_per_atom": 0.18, "mean_states_per_eV_per_atom_in_ranges_from_the_fermi_level": {"−1.5 to 0 eV": 0.67, "−0.3 to 0 eV": 0.15, "0 to 0.3 eV": 0.54, "0 to 1.5 eV": 0.7}, "shares_at_the_fermi_level_percent": {"Ti 3d": 40, "Ni 3d": 27, "As 4p": 13, "Zr 4d": 12, "Pd 4d": 4, "As 4s": 1, "the rest": 4}, "states_at_the_fermi_level_per_eV_per_atom_of_its_element": {"Zr 4d": 0.23, "Ti 3d": 0.39, "Ni 3d": 0.18, "Pd 4d": 0.076, "As 4s": 0.004, "As 4p": 0.064}}, "structure": {"cell": {"a": 6.236, "b": 3.752, "c": 7.316, "beta": 90.83}, "sites": [["Zr", "1a", 0, 0, 0], ["Ti", "1b", 0.0693, 0.5, 0.3695], ["Ti", "1b", 0.565, 0.5, 0.4952], ["Ni", "1a", 0.3994, 0, 0.2409], ["Ni", "1a", 0.8887, 0, 0.6241], ["Ni", "1b", 0.6847, 0.5, 0.1252], ["Pd", "1b", 0.167, 0.5, 0.7443], ["As", "1a", 0.289, 0, 0.5474], ["As", "1a", 0.776, 0, 0.3159], ["As", "1b", 0.3091, 0.5, 0.0712], ["As", "1b", 0.7502, 0.5, 0.8014]], "relaxed_in": "r²SCAN", "starting_structure": "a calculated one from the Open Quantum Materials Database"}, "ground_state": {"method": "r²SCAN", "program": "our DFT code", "energy_above_hull_meV_per_atom": 26, "magnetic_order": "none"}, "notes_on_the_results": {"notes": ["Within 1.5 eV of the Fermi level the density of states, per eV and atom and averaged over about 0.1 eV, is highest (0.99) at the lower end of that range. Within 1.5 eV of the Fermi level it is lowest (0.14) at −0.10 eV."]}, "run_times": {"this_property": ["Our DFT code, r²SCAN single point with density of states (11 atoms, 300 k-points, 1,782-point k-mesh for the density of states): 86 s on 16 vCPUs (AMD EPYC)."]}}